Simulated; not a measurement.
{"material": "amorphous Ge₁₀Se₅₇S₃₃", "family": "selector and phase-change alloys", "design": {"base": "Se", "second": "Ge", "second_percent": 10, "third": "S", "third_percent": 33, "fourth": null, "fourth_percent": 0}, "nominal_atomic_percent": {"Ge": 10.0, "S": 33.0, "Se": 57.0}, "method": "A learned potential (a NEP) cooled 6 melts of about 100 atoms (starting temperature 1200 K) at 0.7 K/ps, under 0.3 GPa, and another, PET-MAD, annealed them. r²SCAN+rVV10 then relaxed each glass's atoms and volume at 0 K. The melts were cooled under a load, which was chosen to bring six trial glasses near their measured densities. So fast a quench leaves more disorder than a real glass has, and the composition may really crystallise or unmix. VASP then calculated the cells in r²SCAN+rVV10 at one k-point, without spin. A cell counts as relaxed if no force is over 0.15 eV/Å. A learned potential proposes how the ions follow a strain or a field, and directions in which it slides are pinned. That can leave one cell's modulus a fifth too high. The moduli are Voigt's averages, an upper bound. Neighbours are counted within 0.4 Å of the sum of their covalent radii but not across four-membered rings, and their means are over the atoms. The mean bond length averages each kind of bond's median. The formation energy is from the elements' crystals and molecules, whose runs had their own cutoff and k-meshes, with no correction. The electrons' responses are plain r²SCAN's. The spectrum is of independent electrons on a finer mesh, with the empty bands raised by HSE06's shift. Tauc's line is fitted where α is 100,000 to 400,000 per cm. The index is at 1550 nm, from that spectrum alone. The index leaves out the defects' absorption, below the Tauc gap or under 0.25 eV in r²SCAN. A nearly gapless cell's index can be a fifth from the others'.", "check_against_measurements": {"summary": "Against measurements on chalcogenide films and glasses, this method's mean error, and its root-mean-square error in a change, were: density 3% low and 4% (32 cases, and 1 with no value); Young's modulus 14% low and 20% (32 cases); index 7% high and 11% (18 cases); dielectric constant κ 4% high and 24% (8 cases, and 2 with no value); Tauc gap 22% low and 29% (27 cases). Over amorphous materials of all sorts, they were 1% high and 2% for 50 bond lengths, and 1% high and 13% for 53 coordination numbers. Between like materials the Tauc gap did no better than predicting no change. There were too few cases to judge dielectric constant κ. No formation energy or thermal conductivity was compared.", "properties": {"density": {"bar": "met", "least_change_taken_as_resolved": "10%"}, "Young's modulus": {"bar": "missed, with an error in a change of 20%, against a bar of 13% and 44% for predicting no change", "least_change_taken_as_resolved": "22%"}, "refractive index": {"bar": "missed, with an error in a change of 11%, against a bar of 3.5% and 22% for predicting no change", "least_change_taken_as_resolved": "13%"}, "mean bond length": {"bar": "missed, with an error in a change of 2.7% among films, against a bar of 2% and 22% for predicting no change", "least_change_taken_as_resolved": "4%"}, "mean coordination number": {"bar": "missed, with an error in a change of 13% (15% among films), against a bar of 10% and 69% for predicting no change", "least_change_taken_as_resolved": "17%"}}, "failed": {"Tauc gap, between like materials": "an error in a change of 29%, against a bar of 9% and 24% for predicting no change"}}, "remarks": ["Tauc's line is fitted to the cells' mean r²SCAN spectrum of independent electrons, raised by that much, where α is 100,000 to 400,000 cm⁻¹."], "density_g_per_cm3": {"mean": 3.553, "standard_error": 0.021, "cells": 6}, "youngs_modulus_gpa": {"mean": 12.446, "standard_error": 0.367, "cells": 6}, "refractive_index": {"mean": 2.356, "standard_error": 0.011, "cells": 4}, "static_dielectric_constant": {"mean": 6.614, "standard_error": 0.045, "cells": 3}, "tauc_gap_ev": {"mean": 1.837, "standard_error": 0.019, "cells": 4}, "mean_coordination": {"mean": 2.203, "standard_error": 0.003, "cells": 6}, "mean_bond_length_angstrom": {"mean": 2.28, "standard_error": 0.002, "cells": 6}, "formation_energy_ev_per_atom": {"mean": -0.002, "standard_error": 0.002, "cells": 6}, "reuss_lower_bound_on_youngs_modulus_gpa": 11.105, "neighbours": {"Ge": {"S": {"number": 2.05, "median_distance_angstrom": 2.247}, "Se": {"number": 1.95, "median_distance_angstrom": 2.383}}, "S": {"Ge": {"number": 0.621, "median_distance_angstrom": 2.247}, "S": {"number": 0.424, "median_distance_angstrom": 2.042}, "Se": {"number": 0.955, "median_distance_angstrom": 2.211}}, "Se": {"Ge": {"number": 0.342, "median_distance_angstrom": 2.383}, "S": {"number": 0.553, "median_distance_angstrom": 2.211}, "Se": {"number": 1.111, "median_distance_angstrom": 2.358}}}, "spectrum": {"note": "Near and below the gap it includes the defect states that so fast a quench leaves.", "photon_energy_ev": [0.8, 1.3, 1.8, 2.3, 2.8, 3.3, 3.8, 4.3, 4.8], "epsilon_2": [0.0, 0.0, 0.001, 0.753, 2.872, 4.803, 5.657, 5.914, 5.684]}, "notes_on_the_results": {"remarks": ["Cell 2 gave no response to a field. The electrons didn't reach self-consistency.", "HSE06's highest filled and lowest empty levels at Γ, which may be a defect's, lie 2.13, 2.06, 2.11, 1.96 eV apart in the cells. It puts the six levels on each side of the gap 0.68 eV further apart, on average, than r²SCAN does.", "The cells' own indices are 2.366, 2.332, 2.346, 2.380, and those cells' mean density is 3.533 g/cm³."]}, "run_times": ["melt and quench on a learned NEP in LAMMPS, and an anneal on PET-MAD-S 1.6, 6 runs (100 atoms): 660 to 834 s each on 4 vCPUs (Intel Xeon).", "r²SCAN+rVV10 relaxation in VASP, 6 runs (100 atoms): 384 to 5,780 s each on 16 vCPUs (AMD EPYC, Intel Xeon).", "r²SCAN response to a field in VASP, 3 runs (100 atoms): 1,317 to 2,269 s each on 16 vCPUs (AMD EPYC, Intel Xeon).", "r²SCAN+rVV10 force constants in VASP, 3 runs (100 atoms): 550 to 756 s each on 16 vCPUs (AMD EPYC, Intel Xeon).", "r²SCAN+rVV10 elastic constants in VASP, 6 runs (100 atoms): 978 to 1,594 s each on 16 vCPUs (AMD EPYC).", "HSE06 levels in VASP, 4 runs (100 atoms): 236 to 313 s each on 16 vCPUs (AMD EPYC, Intel Xeon).", "r²SCAN optical spectrum in VASP, 4 runs (100 atoms): 496 to 1,413 s each on 16 vCPUs (AMD EPYC, Intel Xeon).", "r²SCAN response to a field in VASP, with no result: 3,800 s on 16 vCPUs (Intel Xeon)."]}